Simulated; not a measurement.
{"formula": "CuIn2AsS2", "space_group": "I-4m2", "property": "Seebeck coefficient against doping and temperature", "of": {"carriers": "electrons"}, "method": {"name": "Boltzmann equation at a constant relaxation time, on r²SCAN's bands with spin–orbit coupling", "program": "The DFT code and BoltzTraP2 26.3.1", "known_error": "In our tests on six undoped semimetals at 300 K, it had the wrong sign in four, and missed the measured coefficients by 9 to 177 μV/K. In later tests with the DFT code on ScAs and WSi₂, whose bands overlap by over 1 eV, it had the right signs, and missed their small coefficients by up to 7 μV/K. In our tests on 18 doped crystals with gaps under 1 eV in r²SCAN, it missed 76 measured coefficients by 24 μV/K in the median, and nine in ten by under 100. Our checks add no k-points between the lines that a note describes, so a value can occasionally be off by several times what they show, above all where many bands cross near an edge, as in a supercell."}, "notes": ["Each mass is that of one parabolic band with as many electrons and the same conductivity or Seebeck coefficient. Those are of the electrons alone, and count the undoped crystal's own among them.", "The values without an axis are for grains of all orientations side by side.", "While one sign of carrier conducts, the coefficient depends on how the relaxation time changes with energy, and not on its length. The second set of values has scattering in proportion to the density of states, which in doped crystals missed measurements by more, nearly always falling short, and sometimes had the wrong sign. Among undoped semimetals it had the measured sign in CoSi, NbP, NbAs, TaAs and ScAs, but on r²SCAN's bands not in Fe₂VAl.", "Doping only moves the Fermi level in the static crystal's bands, which is crude at 10²¹ per cm³. Phonon drag and polarons are left out, and whether the crystal can be so doped or so heated isn't calculated.", "The remaining notes are on the crystal's structure and ground state.", "r²SCAN puts Cu's and Ag's filled d levels too high, so such a compound's gap is typically 0.6 to 1.1 eV too narrow, and can close."], "caution": "Some of these results are doubtful; see the notes after them.", "structure": {"cell": {"a": 4.098, "c": 16.815}, "sites": [["Cu", "2a", 0, 0, 0], ["In", "4e", 0, 0, 0.345], ["As", "2c", 0, 0.5, 0.25], ["S", "4f", 0, 0.5, 0.5676]], "relaxed_in": "r²SCAN", "starting_structure": "a calculated one, made by putting other elements into a structure from the Materials Project or the Crystallography Open Database and relaxing it with the learned potential PET-OMat"}, "values": {"net_doping_per_cm3": [1e+18, 1e+19, 1e+20, 1e+21], "seebeck_coefficient_microvolt_per_K": {"300 K": [null, -55, null, null], "600 K": [-54, -75, -49, null], "900 K": [-56, -68, -73, null]}, "seebeck_coefficient_with_scattering_by_density_of_states_microvolt_per_K": {"300 K": [null, null, null, null], "600 K": [null, null, -2, null], "900 K": [null, null, -4, null]}, "seebeck_coefficient_by_axis_microvolt_per_K": {"a": {"300 K": [null, -59, null, null], "600 K": [-46, -74, -51, null], "900 K": [-45, -61, -75, null]}, "c": {"300 K": [null, null, null, null], "600 K": [null, -76, -47, null], "900 K": [-74, -80, -70, null]}}, "conductivity_over_relaxation_time_1e18_per_ohm_m_s": {"300 K": [null, 2.2, null, null], "600 K": [2.2, 2.7, 11, null], "900 K": [4.0, 4.4, 11, null]}, "conductivity_over_relaxation_time_by_axis_1e18_per_ohm_m_s": {"a": {"300 K": [0.72, 1.9, null, null], "600 K": [1.9, 2.4, 10, null], "900 K": [3.7, 4.0, 9.9, null]}, "c": {"300 K": [null, 2.8, null, null], "600 K": [2.7, 3.3, 12, null], "900 K": [4.6, 5.0, 12, null]}}, "undoped_seebeck_coefficient_microvolt_per_K": {"300 K": null, "600 K": -51, "900 K": -55}, "undoped_seebeck_coefficient_with_scattering_by_density_of_states_microvolt_per_K": {"300 K": null, "600 K": null, "900 K": null}, "undoped_seebeck_coefficient_by_axis_microvolt_per_K": {"a": {"300 K": null, "600 K": -41, "900 K": -43}, "c": {"300 K": null, "600 K": null, "900 K": -74}}, "undoped_conductivity_over_relaxation_time_1e18_per_ohm_m_s": {"300 K": null, "600 K": 2.1, "900 K": 4.0}, "undoped_conductivity_over_relaxation_time_by_axis_1e18_per_ohm_m_s": {"a": {"300 K": 0.66, "600 K": 1.9, "900 K": 3.7}, "c": {"300 K": null, "600 K": 2.6, "900 K": 4.6}}, "undoped_carriers_of_each_sign_per_cm3": {"300 K": 2.2e+18, "600 K": 9.1e+18, "900 K": 2.3e+19}, "fermi_level_above_the_conduction_band_bottom_eV": {"300 K": [0.08, 0.18, 0.51, null], "600 K": [0.15, 0.19, 0.5, null], "900 K": [0.23, 0.25, 0.48, null]}, "conductivity_mass_in_electron_masses": {"300 K": [null, 0.13, null, null], "600 K": [0.14, 0.15, 0.26, null], "900 K": [0.18, 0.19, 0.27, null]}, "seebeck_mass_in_electron_masses": {"300 K": [null, 0.088, null, null], "600 K": [0.093, 0.1, 0.18, null], "900 K": [0.12, 0.13, 0.18, null]}, "highest_power_factor_over_relaxation_time_1e10_W_per_m_K2_s": {"300 K": null, "600 K": 2.6, "900 K": 5.7}, "doping_at_that_power_factor_per_cm3": {"300 K": null, "600 K": 9e+19, "900 K": 1e+20}, "seebeck_coefficient_at_that_power_factor_microvolt_per_K": {"300 K": null, "600 K": -51, "900 K": -71}, "overlap_of_these_bands_eV": 0.01}, "ground_state": {"method": "r²SCAN", "program": "dft", "energy_above_hull_meV_per_atom": 34, "magnetic_order": "none"}, "notes_on_the_results": {"notes": ["The undoped crystal's own electrons and holes change the coefficient by 10 μV/K or more up to 10¹⁸ per cm³ at 300 K, up to 10¹⁹ at 600 K and up to 10¹⁹ at 900 K, and the second set's often at heavier doping and lower temperature too. Those values hang on the overlap, and on giving electrons and holes the same relaxation time. r²SCAN can close a real gap. HSE06 gives these bands a gap of 0.63 eV.", "The bands have next to no gap or overlap, against a gap or overlap of under 0.05 eV without spin–orbit coupling. A narrow gap or an overlap can change much with the method, and these results with it.", "Within 0.3 eV of their bottom, the conduction bands have minima at Γ (one valley).", "The sums count the calculated bands' states within 1.2 eV of the band edges, with BoltzTraP2's limit on the Fermi function's argument (fd._FD_XMAX) set to 60. For the second set, our script finds the mean squared velocity at each energy in bins of 0.005 meV, on up to eight randomly shifted k-meshes.", "BoltzTraP2 interpolated the bands from 403 k-points that symmetry leaves distinct, and misses further points near the edges by about 2 meV. The crystal's lattice planes lie up to 8.4 Å apart, so each k-point near a band edge was put on a line of 12 across the zone, at right angles to those planes. As a check, the sums were repeated with lines of half as many, and with a Fourier series that is smoother from one line to the next, and on a coarser mesh of the interpolated bands, each time with other random shifts. That changes the given tables of Seebeck coefficients and conductivities by 5% or less, with a coefficient's size taken as at least 86 μV/K and at most 500. Any that it changes by over 5%, or doesn't give, is null, as is an axis's coefficient wherever its conductivity is. So is any mass or power factor that rests on one, or itself changes by over 10%, or whose best doping isn't settled.", "If the real crystal has a gap, even HSE06 may leave it too narrow or closed, since the structure was relaxed without one, which can move the bonds that set it.", "The undoped values hang on the overlap, and the coefficient above all on the assumption that electrons and holes have the same relaxation time.", "A Seebeck coefficient is also null where the Fermi level would lie over 0.5 eV beyond the overlap, which wasn't calculated.", "The highest power factor is sought among the dopings of 10¹⁷ to 10²¹ per cm³ that give the coefficient the carriers' own sign, and leave the Fermi level within 0.5 eV of the overlap. At 900 K it is still rising at one of those limits. At 600 and 900 K its coefficient is under 100 μV/K in size, so the carriers' own conduction of heat would leave a poor thermoelectric."]}, "run_times": {"this_property": ["r²SCAN+SOC single point with band energies, 4 runs (6 atoms, 400 k-points): from 13 s (bands at 30 k-points) to 21 s (bands at 76 k-points) on 16 vCPUs (AMD EPYC), summing to 65 s.", "r²SCAN+SOC single point with band energies, 2 runs (6 atoms, 400 k-points): 3.3 min (bands at 130 k-points) and 3.6 min (bands at 131 k-points) on 4 vCPUs (Intel Xeon).", "BoltzTraP2, band interpolation and Boltzmann transport, 4 runs (6 atoms, 10 bands): from 21 s to 62 s (both of those: 403 irreducible k-points) on 4 vCPUs (Intel Xeon), summing to 2.5 min.", "BoltzTraP2, band interpolation and search for valleys (6 atoms, 10 bands, 148 irreducible k-points): 11 s on 4 vCPUs (Intel Xeon).", "Together these used 56 vCPU-minutes."]}}